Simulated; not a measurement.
{"formula": "La6C2NCl3", "space_group": "C2/m", "property": "orbital make-up of the electronic states", "method": {"name": "r²SCAN, with Löwdin's projections of the states", "program": "our DFT code", "known_error": "In our tests on 61 crystals, our DFT code and VASP agreed within 0.05 eV on a centre and 1 point on a share nine times in ten, but another choice of orbitals often changes a share by 10 to 60% of itself, and typically moves a centre by 0.1 eV, or by 0.3 for an early metal's d and 0.7 for a metal's p."}, "notes": ["Our DFT code projects the states on free atoms' orbitals, made orthogonal by Löwdin's method, and our own script averages over energy, so counts and shares are approximate.", "A shell's centre is the mean energy of the middle 80% of its filled states, over all its element's atoms, and its marks are the means around their 10% and 90% points. Its count includes its share of the bonds, so a formally empty shell has one too.", "What a shell has below the lowest energy that is counted, as in the 2s bands of N, O and F, is left out, so its count can be short.", "Energies are from the Fermi level, and states are counted down to −12 eV. A shell may have gaps between its marks, so its centre is a mean and needn't be a level. Weight in a distant band can pull a mark far out, and the centre too.", "Densities of states are of both spins, and are converged to about 5%, except beside narrow peaks and in dips. Those at the Fermi level are averaged over about 0.1 eV, so beside a steep edge they take in its tail.", "The rest of the states lies in shells that aren't named, such as most elements' outer s, or in no orbital, as between the atoms. Most metals' empty p shells aren't projected on, so their neighbours' counts and shares take in part of that weight.", "The d shell of La is wide enough to take in part of the neighbours' states, so its weight in the filled states and at the Fermi level can be too high.", "The f shell of La is empty in the free atom, so its count is mixed in from other states, and its weight in the filled states and at the Fermi level depends much on the projection."], "structure": {"cell": {"a": 6.611, "b": 11.449, "c": 7.642, "beta": 106.77}, "sites": [["La", "4i", 0.2659, 0, 0.8075], ["La", "8j", 0.229, 0.165, 0.1919], ["C", "4g", 0, 0.3337, 0], ["N", "2a", 0, 0, 0], ["Cl", "2d", 0, 0.5, 0.5], ["Cl", "4h", 0, 0.1696, 0.5]], "relaxed_in": "r²SCAN", "starting_structure": "a calculated one from the Alexandria database"}, "values": {"filled_shells": {"La 5d": {"electrons_per_atom": 1.9, "centre_eV": -2.27, "lower_mark_eV": -7.5, "upper_mark_eV": -0.3}, "La 4f": {"electrons_per_atom": 0.2, "centre_eV": -2.3, "lower_mark_eV": -6.8, "upper_mark_eV": -0.2}, "C 2p": {"electrons_per_atom": 3.0, "centre_eV": -1.77, "lower_mark_eV": -2.2, "upper_mark_eV": -1.4}, "N 2p": {"electrons_per_atom": 3.9, "centre_eV": -3.11, "lower_mark_eV": -3.3, "upper_mark_eV": -2.5}, "Cl 3p": {"electrons_per_atom": 5.3, "centre_eV": -6.53, "lower_mark_eV": -7.1, "upper_mark_eV": -5.9}}, "states_at_the_fermi_level_per_eV_per_atom": 0.41, "mean_states_per_eV_per_atom_in_ranges_from_the_fermi_level": {"−1.5 to 0 eV": 0.32, "−0.3 to 0 eV": 0.43, "0 to 0.3 eV": 0.31, "0 to 1.5 eV": 0.5}, "shares_at_the_fermi_level_percent": {"La 5d": 83, "La 4f": 10, "C 2p": 2, "Cl 3p": 2, "the rest": 3}, "states_at_the_fermi_level_per_eV_per_atom_of_its_element": {"La 5d": 0.68, "La 4f": 0.083, "C 2p": 0.055, "N 2p": 0.02, "Cl 3p": 0.026}}, "ground_state": {"method": "r²SCAN", "program": "our DFT code", "energy_above_hull_meV_per_atom": 0, "magnetic_order": "none"}, "notes_on_the_results": {"notes": ["Within 1.5 eV of the Fermi level the density of states, per eV and atom and averaged over about 0.1 eV, is highest (1.16) at the lower end of that range. Within 1.5 eV of the Fermi level it is lowest (0.048) at −1.15 eV."]}, "run_times": {"this_property": ["Our DFT code, r²SCAN single point with density of states (12 atoms, 245 k-points, 1,296-point k-mesh for the density of states): 65 s on 16 vCPUs (Intel Xeon)."]}}